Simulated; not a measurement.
{"formula": "Mg4Ir7Sb6", "space_group": "Im-3m", "property": "optical response and colour of a metal", "method": {"name": "r²SCAN", "program": "dft", "known_error": "In our tests on 21 metals, its reflectance near 633 nm missed the measured one by 4 percentage points in the median, but by 19 to 28 in copper, TiN and AuAl₂, and in an earlier test by 38 in VN."}, "notes": ["The spectrum is that of independent particles, without local fields or spin–orbit coupling. The free electrons' damping isn't calculated, but taken as 0.1 eV. The transitions between bands are smeared by 0.1 eV, and their lifetimes, which would smooth peaks and dips, are left out.", "A reflectance is a flat surface's at normal incidence, and the colour is that of its mirror reflection in daylight. They and ε are means over polarisations. The film is free-standing and has that mean ε, and the sunlight is AM1.5G. The sphere is far smaller than the wavelength, and a value for a range is a mean over photon energy. The dip is the lowest clear local minimum from 390 to 750 nm, and its place is only rough.", "The lowest plasmon is taken as the first energy at which ε₁ rises through zero with an ε₂ under 2, or under 5 if that zero is sharp. The strongest peak of energy loss can lie far higher. Over 8 eV ε₁ often grazes zero, so the plasmon can be many eV wide, and another zero could have counted. Its energy hasn't been tested against measurement."], "values": {"unscreened_plasma_energy_of_free_electrons_eV": 2.45, "lowest_plasmon_eV": 18.99, "interband_onset_eV": null, "reflectance_percent": {"450 nm": 47, "550 nm": 48, "633 nm": 49, "650 nm": 48}, "permittivity_at_633_nm": {"ε1": 14, "ε2": 21}, "dip_in_reflectance": {"wavelength_nm": 480, "reflectance_percent": 44}, "interband_ε2": {"0.5 eV": 23, "0.75 eV": 17, "1 eV": 23, "1.25 eV": 14, "1.5 eV": 16, "2 eV": 21, "3 eV": 17, "5 eV": 9.9}, "colour_CIELAB": {"L*": 75, "a*": 2, "b*": 1, "C*": 2}, "sunlight_absorbed_by_an_opaque_piece_percent": 53, "daylight_through_a_10_nm_film_percent": 23, "absorption_of_a_small_sphere_in_water_um2_per_um3": {"400 to 700 nm": 11, "700 to 1350 nm": 4.3}, "mean_interband_ε2_from_800_to_2500_nm": 18}, "structure": {"cell": {"a": 8.523}, "sites": [["Mg", "8c", 0.25, 0.25, 0.25], ["Ir", "2a", 0, 0, 0], ["Ir", "12d", 0.25, 0, 0.5], ["Sb", "12e", 0.3132, 0, 0]], "relaxed_in": "r²SCAN", "starting_structure": "a guess, made by putting other elements into another crystal's structure, and relaxing or resizing it with learned potentials"}, "ground_state": {"method": "r²SCAN", "program": "dft", "energy_above_hull_meV_per_atom": 64, "magnetic_order": "none"}, "notes_on_the_results": {"notes": ["The mean ε₁ first rises through zero at 0.46 eV, but with an ε₂ of 29 that is too damped to count as a plasmon. The lowest zero that is sharp, or has little loss, is the plasmon at 18.99 eV.", "Up to 8 eV, the mean ε₂ of the transitions between bands has local peaks of 23 at 1.0 eV and 21 at 2.0 eV. It is already over 1 at 0.3 eV, the lowest energy that is looked at, so no onset is given. A clear window, in which it stays under 1 just above the plasmon, is looked for only where the plasmon lies under 5 eV.", "The absorption of a small sphere of it in water has no strong, clear peak between 0.5 and 5 eV, but rises to 38 μm² per μm³ by 5 eV. The sphere's plasmon needs ε₁ near −3.5 and a small ε₂."]}, "run_times": {"this_property": ["r²SCAN single point with independent-particle optics (17 atoms, 6×6×6 k-mesh, 251 bands, k·p interpolation between the k-points): 3.5 min on 4 vCPUs (Intel Xeon)."]}}